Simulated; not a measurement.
{"formula": "LuVO4", "space_group": "I4_1/a", "property": "Seebeck coefficient against doping and temperature", "of": {"carriers": "holes"}, "method": {"name": "Boltzmann equation at a constant relaxation time, on HSE06's bands with spin–orbit coupling, as our own script fitted them to its levels and r²SCAN's", "program": "The DFT code and BoltzTraP2 26.3.1"}, "notes": ["BoltzTraP2 interpolated the bands from 117 k-points that symmetry leaves distinct, and misses further points near the edges by about 1 meV.", "Each mass is that of one parabolic band with as many holes and the same conductivity or Seebeck coefficient.", "The values without an axis are for grains of all orientations side by side.", "While one sign of carrier conducts, the coefficient depends on how the relaxation time changes with energy, and not on its length. The second set of values has scattering in proportion to the density of states, which in doped crystals missed measurements by more, nearly always falling short, and sometimes had the wrong sign.", "Doping only moves the Fermi level in the static crystal's bands, which is crude at 10²¹ per cm³. Phonon drag and polarons are left out, and whether the crystal can be so doped or so heated isn't calculated.", "The remaining notes are on the crystal's structure and ground state.", "A real form can lie above another if it is made at high pressure or temperature. DFT can also misrank two forms, as r²SCAN puts rutile above anatase, and hcp Co above bcc.", "In our tests on thirteen oxides of pentavalent V, the gap in r²SCAN was from 13% narrower than the measured one to 30% wider, and more often wider."], "caution": "Some of these results are doubtful; see the notes after them.", "values": {"net_doping_per_cm3": [1e+18, 1e+19, 1e+20, 1e+21], "seebeck_coefficient_microvolt_per_K": {"300 K": [726, 528, 332, 158], "600 K": [815, 617, 419, 226], "900 K": [853, 655, 457, 259]}, "seebeck_coefficient_with_scattering_by_density_of_states_microvolt_per_K": {"300 K": [646, 448, 256, 102], "600 K": [756, 558, 361, 177], "900 K": [808, 610, 412, 218]}, "seebeck_coefficient_by_axis_microvolt_per_K": {"a": {"300 K": [726, 528, 333, 161], "600 K": [816, 618, 420, 226], "900 K": [852, 654, 455, 258]}, "c": {"300 K": [716, 518, 322, 135], "600 K": [804, 606, 408, 217], "900 K": [865, 667, 469, 276]}}, "conductivity_over_relaxation_time_1e18_per_ohm_m_s": {"300 K": [0.0091, 0.091, 0.9, 8.6], "600 K": [0.0079, 0.079, 0.79, 7.6], "900 K": [0.0066, 0.066, 0.66, 6.4]}, "conductivity_over_relaxation_time_by_axis_1e18_per_ohm_m_s": {"a": {"300 K": [0.012, 0.12, 1.2, 12], "600 K": [0.011, 0.11, 1.1, 10], "900 K": [0.0091, 0.091, 0.91, 8.8]}, "c": {"300 K": [0.0026, 0.026, 0.26, 2.4], "600 K": [0.002, 0.02, 0.2, 1.8], "900 K": [0.0017, 0.017, 0.17, 1.6]}}, "fermi_level_below_the_valence_band_top_eV": {"300 K": [-0.15, -0.09, -0.03, 0.05], "600 K": [-0.36, -0.24, -0.12, 0.01], "900 K": [-0.6, -0.42, -0.24, -0.05]}, "conductivity_mass_in_electron_masses": {"300 K": [3.1, 3.1, 3.1, 3.3], "600 K": [3.6, 3.6, 3.6, 3.7], "900 K": [4.2, 4.2, 4.3, 4.4]}, "seebeck_mass_in_electron_masses": {"300 K": [6.0, 6.0, 6.1, 6.6], "600 K": [6.0, 6.0, 6.0, 6.0], "900 K": [5.4, 5.4, 5.4, 5.3]}, "highest_power_factor_over_relaxation_time_1e10_W_per_m_K2_s": {"300 K": 22, "600 K": 39, "900 K": 43}, "doping_at_that_power_factor_per_cm3": {"300 K": 1e+21, "600 K": 1e+21, "900 K": 1e+21}, "seebeck_coefficient_at_that_power_factor_microvolt_per_K": {"300 K": 158, "600 K": 226, "900 K": 259}, "gap_of_these_bands_eV": 4.17}, "structure": {"origin_choice": 2, "cell": {"a": 4.97, "c": 10.991}, "sites": [["Lu", "4a", 0, 0.25, 0.125], ["V", "4b", 0, 0.25, 0.625], ["O", "16f", 0.1502, 0.006, 0.2938]], "relaxed_in": "r²SCAN", "starting_structure": "a calculated one from the Materials Project"}, "ground_state": {"method": "r²SCAN", "program": "dft", "energy_above_hull_meV_per_atom": 21, "magnetic_order": "none"}, "notes_on_the_results": {"notes": ["The bands are r²SCAN's, corrected by a fit to HSE06's own levels at 38 k-points. Near the edges the fit misses a point that is left out of it by about 6 meV, on average.", "The bands have a gap of 4.17 eV, against a gap of 2.93 eV in r²SCAN with spin–orbit coupling.", "Within 0.3 eV of their top, the valence bands have maxima at Γ (one valley, shared by 2 bands).", "The highest power factor is sought among the dopings of 10¹⁷ to 10²¹ per cm³ that give the coefficient the carriers' own sign, and leave the Fermi level within 0.5 eV of the gap. At 300, 600 and 900 K it is still rising at one of those limits.", "The remaining notes are on the crystal's structure and ground state.", "The crystal's relaxation began in space group C2/c with 12 atoms in the primitive cell, and ended within 0.03 Å of the higher symmetry of space group I4_1/a.", "The crystal lies 21 meV per atom above another structure of this formula, a measured one (COD 9013518) in space group I4_1/amd."], "on_the_method": {"known_error": "In our only tests with gaps over 1 eV in r²SCAN, on three oxides and TiCoSb, whose gaps reach 2.2 eV, it fell short of all 14 measured coefficients, typically by a third."}}, "run_times": {"this_property": ["r²SCAN+SOC single point with band energies, 4 runs (12 atoms, 75 k-points): from 7 s (bands at 8 k-points) to 14 s (bands at 49 k-points) on 16 vCPUs (AMD EPYC), summing to 42 s.", "Gaussian-process model of a hybrid's correction to the bands, 3 runs: 1 to 2 s each on 4 vCPUs (Intel Xeon), summing to 4 s.", "HSE06+SOC single point with band energies, 2 runs (12 atoms, 32 k-points, light settings): 74 s (bands at 12 k-points) and 85 s (bands at 18 k-points) on 16 vCPUs (AMD EPYC).", "BoltzTraP2, band interpolation and Boltzmann transport (12 atoms, 10 bands, 117 irreducible k-points): 8 s on 4 vCPUs (Intel Xeon).", "BoltzTraP2, band interpolation and search for valleys (12 atoms, 10 bands, 117 irreducible k-points): 2 s on 4 vCPUs (Intel Xeon).", "Together these used 55 vCPU-minutes."]}}